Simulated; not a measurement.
{"formula": "Ho5PdSb2", "space_group": "Pnma", "property": "Bader charges", "method": {"name": "r²SCAN+rVV10, with Bader's analysis of the density", "program": "our DFT code", "known_error": "In our tests on ten compounds of lanthanides with 4f in the core, our DFT code's charge on the lanthanide was 0.03 to 0.08 e higher than VASP's, and no other element's differed by more."}, "notes": ["Sites are numbered by element in the order of the structure's list, and are given only where an element's atoms differ by 0.05 e or more.", "A Bader charge is not an oxidation state: in a salt it's usually smaller, and in an alloy it also counts how the atoms share the space.", "Our own script averages the atoms' charges, and gives any maximum of the density on a bond between two like atoms of a non-metal or metalloid to those atoms.", "Electrons between the atoms, as in an electride, count as an atom's unless the density has a maximum there.", "The values leave out spin–orbit coupling.", "The remaining notes are on the crystal's structure and ground state.", "Ho is calculated as trivalent, with its 4f electrons held in the core, so their moment and levels are left out. Its PAW file is pslibrary's, regenerated with an added f projector that was set by agreement with VASP.", "The ground state's values with spin–orbit coupling are our DFT code's without it, plus the changes that VASP finds in r²SCAN, since our DFT code can't add it with our PAW files that hold 4f electrons in the core."], "caution": "The crystal's structure or ground state is in some doubt; see the notes after the results.", "values": {"mean_charges_e": {"Ho": 1.27, "Pd": -2.48, "Sb": -1.94}, "charges_of_unlike_sites_e": {"Ho1": 1.15, "Ho2": 1.47, "Ho3": 1.35, "Ho4": 1.19}, "mean_basin_volumes_Å3": {"Ho": 19.8, "Pd": 33.6, "Sb": 38.3}}, "structure": {"cell": {"a": 12.052, "b": 8.787, "c": 7.898}, "sites": [["Ho", "4c", 0.0005, 0.25, 0.0402], ["Ho", "4c", 0.2129, 0.25, 0.3335], ["Ho", "4c", 0.3013, 0.25, 0.8618], ["Ho", "8d", 0.0689, 0.0453, 0.6826], ["Pd", "4c", 0.4851, 0.25, 0.0816], ["Sb", "8d", 0.1735, 0.5072, 0.0642]], "relaxed_in": "r²SCAN+rVV10", "starting_structure": "a calculated one from the Materials Project"}, "ground_state": {"method": "r²SCAN+rVV10", "program": "our DFT code", "energy_above_hull_meV_per_atom": 0, "magnetic_order_without_4f_moments": "ferromagnetic", "kind_of_order_is_decided_in_this_method": false}, "notes_on_the_results": {"notes": ["The remaining notes are on the crystal's structure and ground state.", "The magnetic order is undecided, since a rougher run with opposed spins, which are slight within the atomic spheres, ended near or below parallel spins and wasn't followed up. DFT often gives a metal weak moments, outside its 4f shells, that the real one lacks, so this one's may not be real. In the real crystal, ordered 4f spins can induce such weak moments, and set their order."]}, "run_times": {"this_property": ["Our DFT code, r²SCAN+rVV10 single point with Bader charges (32 atoms, 120 k-points, spin-polarised): 3.3 min on 16 vCPUs (AMD EPYC)."]}}